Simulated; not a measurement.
{"formula": "LaMg4Pd2", "space_group": "P4_2/mnm", "property": "electric field gradients and quadrupole couplings", "method": {"name": "r²SCAN", "program": "our DFT code", "known_error": "In our tests on 74 crystals, 83 quadrupole couplings of various elements lay typically 10% from the measured ones, and within 25% four times in five, though small ones can be far off."}, "notes": ["The gradients are for atoms at rest. Vzz is the tensor's principal value of largest size. A coupling is the size of eQVzz/h, for the isotope's tabulated quadrupole moment Q (Stone, IAEA, INDC(NDS)-0833, 2021).", "The gradient at Pd is what is left of large parts that cancel. In our repeats of gradients over 0.3 × 10²¹ V/m² that passed our other checks, our DFT code's and VASP's sizes differed by over a quarter at 3 of 36 sites of Pd and 12 of 55 of Pt."], "caution": "Some of these results are doubtful; see the notes after them.", "values": {"sites": {"La": {"Vzz_1e21_V_per_m2": -1.81, "asymmetry": 0.41, "Vzz_axis": "at right angles to c", "isotope": "139La", "quadrupole_coupling_size_MHz": 9.03, "highest_NQR_line_MHz": 1.9}, "Mg": {"Vzz_1e21_V_per_m2": 1.37, "asymmetry": 0.37, "isotope": "25Mg", "quadrupole_coupling_size_MHz": 6.57, "highest_NQR_line_MHz": 1.92}, "Pd": {"Vzz_1e21_V_per_m2": 9.32, "asymmetry": 0.39, "isotope": "105Pd", "quadrupole_coupling_size_MHz": 149, "highest_NQR_line_MHz": 43.4}}}, "structure": {"cell": {"a": 8.128, "c": 4.525}, "sites": [["La", "2a", 0, 0, 0], ["Mg", "8i", 0.1628, 0.5852, 0], ["Pd", "4f", 0.2628, 0.2628, 0]], "relaxed_in": "r²SCAN", "starting_structure": "a calculated one from the Alexandria database"}, "ground_state": {"method": "r²SCAN", "program": "our DFT code", "energy_above_hull_meV_per_atom": 7, "magnetic_order": "none"}, "notes_on_the_results": {"notes": ["At Mg and Pd, a coarser mesh of k-points may change the gradient by up to a quarter, or by 0.04 × 10²¹ V/m² where it is small."]}, "run_times": {"this_property": ["Our DFT code, r²SCAN single point with electric field gradients (14 atoms, 648 k-points): 11 s on 16 vCPUs (AMD EPYC).", "Our DFT code, r²SCAN single point with electric field gradients (14 atoms, 300 k-points): 19 s on 4 vCPUs (AMD EPYC).", "Together these used 4.2 vCPU-minutes."]}}